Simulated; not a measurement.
{"formula": "Cs4KLiFe2F12", "space_group": "R-3m", "property": "vacancy", "of": {"defect": "F vacancy", "site": ["F", "18h", 0.1384, 0.8616, 0.4565], "charge": 0}, "method": {"name": "r²SCAN+U (U = 2.5 eV on Fe) supercell, relaxed in a fixed cell", "program": "dft", "known_error": ""}, "notes": ["It is in an antiferromagnetic supercell of 60 atoms that repeats every 10.9 Å.", "With a U, the energy of elemental F has a shift that is fitted to measured formation enthalpies.", "In the compound the chemical potential of F is at most its element's, and wherever it is lower, the vacancy costs less by as much.", "Only the neutral defect was calculated, though in a crystal with a gap a charged one may cost less.", "An element's sites are numbered in the order in which the structure lists them.", "The remaining notes are on the crystal's structure and ground state.", "In our tests on five chlorides and bromides, the gap in r²SCAN with a U was up to 1.5 eV too narrow. We have tested no fluoride, whose gap may be several eV too narrow.", "r²SCAN+U can choose the wrong magnetic order, or give one to a crystal that really has none."], "caution": "The crystal's structure or ground state is in some doubt; see the notes after the results.", "structure": {"cell": {"a": 6.344, "c": 30.877}, "sites": [["Cs", "6c", 0, 0, 0.1333], ["Cs", "6c", 0, 0, 0.2855], ["K", "3a", 0, 0, 0], ["Li", "3b", 0, 0, 0.5], ["Fe", "6c", 0, 0, 0.4159], ["F", "18h", 0.1384, 0.8616, 0.4565], ["F", "18h", 0.1457, 0.8543, 0.6184]], "relaxed_in": "r²SCAN+U (U = 2.5 eV on Fe)", "starting_structure": "a calculated one from the Materials Project"}, "values": {"formation_energy_with_its_atom_put_in_its_element_eV": 4.38, "element_as": "F₂'s fitted energy", "change_of_net_moment_muB": 1.0}, "ground_state": {"method": "r²SCAN+U", "program": "dft", "energy_above_hull_meV_per_atom": 0, "magnetic_order": "antiferromagnetic", "kind_of_order_is_decided_in_this_method": false}, "notes_on_the_results": {"notes": ["Of the sites that DFT relaxed, the cheapest is F1.", "Relaxing moves the nearest atoms: 1 Fe by 0.06 Å outwards; 1 Li by 0.30 Å outwards.", "The crystal's gap in r²SCAN+U is 4.02 eV, and the vacancy leaves 2.0 electrons in it, about 0.9 eV above the valence band, and 1.0 electrons in it, about 1.5 eV above the valence band, and 1.0 electrons in it, about 3.1 eV above the valence band.", "Taken as a simple anion's, the vacancy frees one electron. A U can hold it on single atoms, so relaxations were started with it on chosen atoms, and with none chosen. In the lowest, it goes mainly to 1 Fe at 2.0 Å from the empty site. The moment within that atom's sphere is 3.4 μB, against 4.1 in the crystal. Every start ended in that state. Other placements may be lower.", "A learned potential (PET-OMat) gave DFT its first guesses, and found no other low minimum by pushing the atoms around this vacancy. Also relaxed: F2, 0.10 eV higher (its largest move is F's 0.48 Å and its highest filled level lies about 2.9 eV above the valence band).", "The remaining notes are on the crystal's structure and ground state.", "The magnetic order is undecided, since the lowest states are too close to rank with confidence.", "The gap depends on the order: in r²SCAN+U and on the same k-points, another state, with a net moment of 10.0 μB per formula unit, has a gap that is 0.08 eV narrower."]}, "run_times": {"this_property": ["The learned potential PET-OMat, relaxations of a supercell with a vacancy (59 atoms, 2 defect positions): 60 s on 16 vCPUs (AMD EPYC).", "r²SCAN+U relaxation in a fixed cell, 6 runs (6 k-points, spin-polarised): from 42 s (60 atoms, 5 steps) to 5.5 min (59 atoms, 13 steps) on 16 vCPUs (AMD EPYC), summing to 23 min.", "r²SCAN+U single point, 2 runs (20 atoms, spin-polarised): 28 s (18 k-points) and 54 s (60 k-points) on 4 vCPUs (AMD EPYC).", "r²SCAN+U single point, 2 runs (59 atoms, 20 k-points, spin-polarised): 64 to 87 s each on 16 vCPUs (AMD EPYC).", "Together these used 7.2 vCPU-hours.", "Its runs, timed or not, include those on the perfect crystal, but not any shared ones behind its element's energy."]}}